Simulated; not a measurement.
{"material": "RhO₂ on SiGe(001)", "family": "metallic compounds on silicon and germanium", "design": {"semiconductor": "SiGe", "face": "(001)", "contact": "RhO2"}, "name": "RhO₂ on SiGe(001)", "semiconductor": "SiGe", "semiconductor_face": "(001)", "contact": "RhO2", "contact_structure": "relaxed from COD 1538934", "contact_space_group": "P4_2/mnm", "spin": "none, so any magnetic order is left out", "terminating_element": null, "segregated_element": null, "method": "Periodic cells of alternating semiconductor and contact, each with two interfaces and its own orientation of the contact, which takes the strain. The learned potential PET-MAD chose each cell's endings and arrangement. Our DFT code then relaxed all but the semiconductor's middle in r²SCAN (PAW, 480 eV). A barrier joins r²SCAN's Fermi level to the bulk's HSE06 band edges through the electrostatic potential in that middle, with spin–orbit coupling in the valence edge. It and the interface energy are means of the cell's two interfaces. The interface energy is against the bulk semiconductor and the strained contact, whose strain energy is the learned potential's, at the chemical potentials given, and against the pure element for any added atoms. A relaxation has settled once its forces are under 0.12 eV/Å and the next step promises under 0.03 eV, or once they are under 0.35 eV/Å and two steps have gained under 0.03 eV.", "check_against_measurements": {"summary": "This method failed its comparison with measurements on such contacts. Against published barriers of 12 compound contacts on Si and Ge, half of them sputtered nitrides and most with one reading, it was 0.30 eV off (root mean square). The difference between two contacts was 0.36 eV off, which is worse than the 0.26 eV of predicting none, and had the right sign in only 7 of 18 pairs that differ by 0.2 eV or more. Three of the nitrides, including the worst miss, had an amorphous layer at the interface, which the calculation lacks, but it fails without them too. SiGe and interface energies are unchecked. So these values are this method's, and aren't known to be a real contact's.", "properties": {}}, "notes": ["every interface is clean and at 0 K; the search lets the outer 3 to 4 Å of each crystal mix, which for a reactive metal can take up most or all of the contact, as that may be only 11 Å thick", "the search is short and can miss the lowest arrangement, and the barriers have no image lowering or band bending", "the k-mesh is shifted to leave out the zone's centre, so states at a band's very edge aren't sampled; a negative barrier means that the Fermi level lies in the band, and its size is rough", "VASP supplied the band edges' small steps from the k-mesh to the true extrema, and the spin–orbit shift", "SiGe is an ordered crystal, which stands for the alloy with equal parts"], "caution": "Some of these results are doubtful; see the notes after them.", "electron_barrier_eV": 0.75, "hole_barrier_eV": 0.28, "hse06_band_gap_eV": 1.03, "interface_energy_J_per_m2": -5.0, "values_are": "means over the cells", "cells_without_a_result": 0, "barrier_standard_error_eV": 0.14, "barrier_standard_error_is": "from the difference between a cell's two interfaces", "chemical_potentials_against_the_elements_eV": {"Si": 0.01, "Ge": 0.01, "Rh": -1.44, "O": -0.71}, "cells": [{"contact_face": "(001)", "contact_strains_percent": [-2.3, -2.3], "area_angstrom2": 76.9, "formula": "Ge45O70Rh31Si51", "electron_barrier_eV": 0.66, "hole_barrier_eV": 0.37, "interface_energy_J_per_m2": -5.12, "rough_electron_barriers_at_the_semiconductors_upper_and_lower_faces_from_the_field_in_its_middle_eV": [0.86, 0.47], "depth_of_the_deepest_atom_whose_bonding_differs_from_the_bulks_angstrom": 5.6, "k_mesh": [4, 4, 1], "largest_force_eV_per_angstrom": 0.306, "relaxation_settled": true, "thickest_mixed_layer_angstrom": 5.4, "contact_atoms": 101, "contact_atoms_over_3.6_angstrom_from_the_semiconductors": 39, "structure_from_the_learned_potential": {"lattice_angstrom": [[3.921, 7.841, 0.0], [-7.841, 3.921, 0.0], [-3.099, -2.038, 39.294]], "species": ["Rh", "Rh", "Rh", "O", "O", "Rh", "O", "O", "O", "O", "O", "Rh", "Rh", "Rh", "Rh", "O", "O", "O", "O", "Si", "O", "O", "Si", "O", "O", "Ge", "O", "Ge", "O", "Si", "Si", "O", "Si", "O", "O", "O", "Ge", "O", "O", "Ge", "O", "Rh", "Ge", "O", "Si", "Si", "Si", "Si", "Si", "Rh", "Ge", "Ge", "Ge", "Ge", "Ge", "Si", "Si", "Si", "Si", "Si", "Ge", "Ge", "Ge", "Ge", "Ge", "Si", "Si", "Si", "Si", "Si", "Ge", "Ge", "Ge", "Ge", "Ge", "Si", "Si", "Si", "Si", "Si", "Ge", "Ge", "Ge", "Ge", "Ge", "Si", "Si", "Si", "Si", "Si", "Ge", "Ge", "Ge", "Ge", "Ge", "Si", "Si", "Si", "Si", "Si", "Ge", "Ge", "Ge", "Ge", "Ge", "Si", "Si", "Si", "Si", "Si", "Ge", "Ge", "Ge", "Ge", "Ge", "Si", "Si", "Si", "Si", "Si", "Ge", "Ge", "Ge", "Ge", "Rh", "Rh", "O", "Si", "O", "O", "O", "Si", "O", "Ge", "Si", "Si", "Si", "O", "O", "O", "O", "O", "O", "Rh", "O", "Rh", "O", "Rh", "Si", "O", "O", "Rh", "O", "O", "O", "O", "O", "Rh", "Rh", "Rh", "O", "O", "O", "O", "O", "Rh", "Rh", "Rh", "Rh", "O", "O", "O", "O", "O", "O", "O", "O", "Rh", "Rh", "Rh", "Rh", "O", "O", "O", "O", "O", "O", "O", "O", "Rh", "Rh", "Rh", "Rh", "O", "O", "O", "O"], "cartesian_positions_angstrom": [[-0.302, 1.951, -16.237], [1.829, 5.772, -16.213], [-2.346, 7.733, -16.219], [1.318, 7.616, -16.08], [-1.718, 5.935, -16.159], [-4.033, 3.878, -16.058], [-4.646, 5.637, -16.138], [-5.678, 7.806, -16.121], [-2.891, 9.585, -16.109], [-3.801, 1.853, -15.219], [-0.764, 3.751, -16.049], [1.864, 8.897, -14.737], [-4.314, 7.125, -14.84], [-1.933, 4.641, -14.774], [-4.181, 9.62, -14.658], [3.766, 7.947, -14.436], [-5.406, 3.511, -14.311], [-0.213, 7.197, -13.33], [-2.829, 6.24, -13.743], [-0.896, 9.855, -13.969], [-1.628, 2.842, -13.548], [2.098, 5.802, -13.148], [-6.7, 4.136, -13.492], [-6.16, 5.619, -13.152], [-2.14, 8.831, -13.773], [1.375, 7.595, -12.654], [-5.004, 7.532, -12.189], [-1.862, 7.36, -12.617], [-0.129, 9.893, -12.561], [1.624, 4.714, -12.038], [-0.992, 2.969, -12.083], [0.085, 4.186, -12.066], [-5.122, 5.93, -11.94], [-3.971, 4.799, -12.066], [-2.864, 11.117, -12.127], [-0.264, 1.677, -11.448], [-4.062, 3.242, -11.264], [1.771, 5.446, -10.587], [-2.218, 3.131, -10.846], [-3.339, 9.98, -10.812], [-5.394, 5.91, -10.348], [-2.182, 7.981, -10.231], [-0.262, 1.166, -9.717], [-4.156, 11.155, -9.777], [1.086, 5.806, -9.123], [-1.339, 5.994, -9.176], [-2.31, 2.156, -9.253], [-1.172, 9.94, -9.312], [-6.045, 5.833, -8.86], [0.206, 8.183, -8.735], [1.823, 3.978, -7.654], [-1.931, 4.019, -7.734], [-5.657, 3.812, -7.654], [-2.094, 7.722, -7.679], [2.055, 7.359, -7.417], [-0.05, 7.861, -6.266], [-3.811, 3.931, -6.236], [-4.014, 7.86, -6.273], [0.166, -0.037, -6.279], [-0.054, 3.923, -6.227], [-3.921, 1.96, -4.852], [-3.921, 5.881, -4.852], [-3.921, 9.802, -4.852], [0.0, 1.96, -4.852], [0.0, 5.881, -4.852], [1.96, 5.881, -3.465], [-1.96, 1.96, -3.465], [-1.96, 5.881, -3.465], [-1.96, 9.802, -3.465], [-5.881, 5.881, -3.465], [1.96, 7.841, -2.079], [-1.96, 3.921, -2.079], [-1.96, 7.841, -2.079], [-5.881, 3.921, -2.079], [1.96, 3.921, -2.079], [-3.921, 7.841, -0.693], [0.0, 0.0, -0.693], [0.0, 3.921, -0.693], [0.0, 7.841, -0.693], [-3.921, 3.921, -0.693], [-3.921, 9.802, 0.693], [0.0, 1.96, 0.693], [0.0, 5.881, 0.693], [-3.921, 1.96, 0.693], [-3.921, 5.881, 0.693], [-1.96, 5.881, 2.079], [-1.96, 9.802, 2.079], [-5.881, 5.881, 2.079], [1.96, 5.881, 2.079], [-1.96, 1.96, 2.079], [-1.96, 7.841, 3.465], [-5.881, 3.921, 3.465], [1.96, 3.921, 3.465], [1.96, 7.841, 3.465], [-1.96, 3.921, 3.465], [0.0, 3.921, 4.852], [0.0, 7.841, 4.852], [-3.921, 3.921, 4.852], [-3.921, 7.841, 4.852], [0.0, 0.0, 4.852], [-0.024, 5.878, 6.245], [-3.887, 1.962, 6.25], [-3.908, 5.87, 6.256], [-3.954, 9.799, 6.233], [0.024, 1.966, 6.249], [-1.974, 9.795, 7.562], [-5.867, 5.904, 7.649], [1.919, 5.895, 7.643], [-1.911, 1.96, 7.673], [-1.958, 5.809, 7.676], [-2.023, 7.838, 8.938], [-5.925, 3.894, 8.954], [1.971, 3.958, 9.052], [1.982, 7.847, 9.052], [-1.883, 3.86, 9.171], [-0.064, 7.989, 10.302], [-3.996, 3.826, 10.387], [-3.91, 8.072, 10.441], [-3.907, 11.512, 10.482], [0.121, 3.92, 10.614], [-3.871, 5.934, 11.475], [-0.168, 6.105, 11.72], [0.365, 1.75, 11.821], [-0.82, 9.696, 11.891], [-3.276, 9.759, 11.917], [-5.462, 4.292, 12.44], [-1.865, 4.165, 12.973], [-2.128, 5.845, 13.048], [0.966, 6.518, 13.155], [-0.711, 1.88, 13.466], [0.096, 9.17, 13.526], [-4.302, 8.689, 13.581], [-5.484, 7.482, 13.666], [-3.041, 11.026, 13.94], [-5.22, 5.837, 14.102], [-1.315, 3.238, 14.166], [0.535, 7.72, 14.167], [-4.492, 9.209, 15.139], [-2.243, 9.915, 15.17], [-0.294, 3.942, 15.213], [-3.974, 5.974, 15.222], [1.744, 7.874, 15.221], [-6.367, 5.54, 15.244], [-0.306, 0.725, 15.246], [-0.654, 7.256, 15.233], [-4.339, 2.657, 15.271], [-2.463, 3.158, 15.293], [1.506, 4.662, 15.315], [-2.283, 6.572, 15.49], [-2.743, 7.686, 16.668], [-1.912, 5.533, 16.732], [-3.33, 9.576, 16.809], [-4.796, 3.774, 16.831], [-3.797, 11.439, 16.851], [-5.661, 7.554, 16.847], [1.024, 5.737, 16.861], [0.11, 9.453, 16.875], [-5.231, 5.669, 16.897], [0.586, 7.609, 16.905], [-1.376, 3.642, 16.943], [-0.887, 1.844, 16.935], [-4.073, 5.906, 18.438], [-0.204, 3.991, 18.458], [-2.19, 9.796, 18.39], [1.772, 7.856, 18.431], [-2.328, 6.647, 18.4], [1.584, 4.689, 18.414], [-4.343, 2.692, 18.418], [-0.374, 0.758, 18.426], [-0.563, 7.365, 18.428], [-4.472, 9.289, 18.407], [-2.574, 3.456, 18.464], [-6.444, 5.431, 18.434], [-1.794, 5.578, 19.984], [-5.716, 7.542, 19.975], [0.044, 9.452, 20.02], [-3.813, 11.394, 20.004], [-1.399, 3.697, 20.01], [-5.252, 5.676, 19.998], [0.616, 7.607, 19.986], [-3.338, 9.537, 20.02], [-2.78, 7.703, 19.993], [1.164, 5.773, 19.977], [-4.859, 3.794, 19.982], [-0.909, 1.832, 19.987], [-4.105, 6.008, 21.558], [-0.214, 4.042, 21.535], [-2.131, 9.713, 21.63], [1.788, 7.82, 21.562], [-2.326, 6.605, 21.568], [1.59, 4.686, 21.557], [-4.328, 2.754, 21.576], [-0.393, 0.744, 21.561], [-0.496, 7.183, 21.556], [-4.471, 9.247, 21.638], [-2.594, 3.51, 21.528], [-6.473, 5.449, 21.505]]}, "structure_relaxed_in_r2scan": {"lattice_angstrom": [[3.921, 7.841, 0.0], [-7.841, 3.921, 0.0], [-2.807, -2.156, 39.07]], "species": ["Rh", "Rh", "Rh", "O", "O", "Rh", "O", "O", "O", "O", "O", "Rh", "Rh", "Rh", "Rh", "O", "O", "O", "O", "Si", "O", "O", "Si", "O", "O", "Ge", "O", "Ge", "O", "Si", "Si", "O", "Si", "O", "O", "O", "Ge", "O", "O", "Ge", "O", "Rh", "Ge", "O", "Si", "Si", "Si", "Si", "Si", "Rh", "Ge", "Ge", "Ge", "Ge", "Ge", "Si", "Si", "Si", "Si", "Si", "Ge", "Ge", "Ge", "Ge", "Ge", "Si", "Si", "Si", "Si", "Si", "Ge", "Ge", "Ge", "Ge", "Ge", "Si", "Si", "Si", "Si", "Si", "Ge", "Ge", "Ge", "Ge", "Ge", "Si", "Si", "Si", "Si", "Si", "Ge", "Ge", "Ge", "Ge", "Ge", "Si", "Si", "Si", "Si", "Si", "Ge", "Ge", "Ge", "Ge", "Ge", "Si", "Si", "Si", "Si", "Si", "Ge", "Ge", "Ge", "Ge", "Ge", "Si", "Si", "Si", "Si", "Si", "Ge", "Ge", "Ge", "Ge", "Rh", "Rh", "O", "Si", "O", "O", "O", "Si", "O", "Ge", "Si", "Si", "Si", "O", "O", "O", "O", "O", "O", "Rh", "O", "Rh", "O", "Rh", "Si", "O", "O", "Rh", "O", "O", "O", "O", "O", "Rh", "Rh", "Rh", "O", "O", "O", "O", "O", "Rh", "Rh", "Rh", "Rh", "O", "O", "O", "O", "O", "O", "O", "O", "Rh", "Rh", "Rh", "Rh", "O", "O", "O", "O", "O", "O", "O", "O", "Rh", "Rh", "Rh", "Rh", "O", "O", "O", "O"], "cartesian_positions_angstrom": [[-0.622, 2.122, -16.17], [1.445, 5.849, -16.1], [-2.767, 7.862, -15.998], [0.953, 7.689, -15.914], [-2.093, 6.067, -15.934], [-4.368, 4.02, -15.919], [-5.108, 5.746, -16.013], [-6.115, 7.863, -16.016], [-3.265, 9.748, -15.98], [-3.971, 2.001, -15.324], [-1.096, 3.921, -15.862], [1.643, 8.958, -14.591], [-4.81, 7.242, -14.695], [-2.312, 4.689, -14.581], [-4.564, 9.716, -14.547], [3.477, 7.954, -14.142], [-5.723, 3.4, -14.267], [-0.663, 6.571, -12.89], [-3.502, 6.358, -13.231], [-1.082, 9.787, -14.051], [-1.864, 2.881, -13.414], [1.692, 5.679, -13.108], [-6.905, 4.105, -13.31], [-6.18, 5.518, -12.973], [-2.057, 8.479, -14.051], [0.938, 7.41, -12.63], [-5.23, 7.502, -11.982], [-2.16, 7.409, -12.454], [-0.448, 9.636, -12.557], [1.414, 4.62, -11.898], [-1.184, 2.812, -11.982], [-0.074, 3.982, -11.716], [-4.791, 5.866, -12.095], [-4.073, 4.356, -12.162], [-2.968, 10.889, -12.058], [-0.514, 1.386, -11.607], [-4.284, 2.948, -11.193], [1.699, 5.548, -10.563], [-2.399, 2.846, -10.753], [-3.547, 9.905, -10.682], [-4.82, 5.767, -10.369], [-2.345, 8.008, -10.068], [-0.159, 1.202, -9.828], [-4.148, 11.183, -9.641], [1.119, 5.813, -9.029], [-1.344, 5.975, -9.056], [-2.236, 2.035, -9.139], [-1.281, 9.843, -9.11], [-5.84, 5.792, -9.102], [0.192, 8.163, -8.644], [1.842, 3.879, -7.732], [-1.938, 3.972, -7.724], [-5.695, 3.879, -7.662], [-2.066, 7.668, -7.52], [2.04, 7.339, -7.355], [-0.009, 7.867, -6.192], [-3.821, 3.946, -6.232], [-4.054, 7.855, -6.265], [0.158, -0.016, -6.269], [-0.032, 3.89, -6.252], [-3.921, 1.96, -4.852], [-3.921, 5.881, -4.852], [-3.921, 9.802, -4.852], [0.0, 1.96, -4.852], [0.0, 5.881, -4.852], [1.96, 5.881, -3.465], [-1.96, 1.96, -3.465], [-1.96, 5.881, -3.465], [-1.96, 9.802, -3.465], [-5.881, 5.881, -3.465], [1.96, 7.841, -2.079], [-1.96, 3.921, -2.079], [-1.96, 7.841, -2.079], [-5.881, 3.921, -2.079], [1.96, 3.921, -2.079], [-3.921, 7.841, -0.693], [0.0, 0.0, -0.693], [0.0, 3.921, -0.693], [0.0, 7.841, -0.693], [-3.921, 3.921, -0.693], [-3.921, 9.802, 0.693], [0.0, 1.96, 0.693], [0.0, 5.881, 0.693], [-3.921, 1.96, 0.693], [-3.921, 5.881, 0.693], [-1.96, 5.881, 2.079], [-1.96, 9.802, 2.079], [-5.881, 5.881, 2.079], [1.96, 5.881, 2.079], [-1.96, 1.96, 2.079], [-1.96, 7.841, 3.465], [-5.881, 3.921, 3.465], [1.96, 3.921, 3.465], [1.96, 7.841, 3.465], [-1.96, 3.921, 3.465], [0.0, 3.921, 4.852], [0.0, 7.841, 4.852], [-3.921, 3.921, 4.852], [-3.921, 7.841, 4.852], [0.0, 0.0, 4.852], [-0.019, 5.879, 6.222], [-3.897, 1.964, 6.252], [-3.916, 5.87, 6.248], [-3.947, 9.803, 6.224], [0.033, 1.964, 6.236], [-1.979, 9.8, 7.576], [-5.866, 5.904, 7.651], [1.918, 5.907, 7.608], [-1.901, 1.959, 7.644], [-1.954, 5.821, 7.634], [-2.029, 7.819, 8.917], [-5.904, 3.905, 8.987], [1.957, 3.979, 9.009], [2.012, 7.855, 9.027], [-1.857, 3.873, 9.106], [-0.046, 7.959, 10.248], [-3.912, 3.817, 10.37], [-3.94, 8.073, 10.362], [-3.9, 11.488, 10.481], [0.108, 3.956, 10.564], [-3.939, 5.96, 11.405], [-0.198, 6.111, 11.695], [0.269, 1.8, 11.751], [-0.815, 9.667, 11.791], [-3.277, 9.707, 11.868], [-5.612, 4.328, 12.234], [-1.992, 4.175, 12.909], [-2.191, 5.857, 12.984], [0.931, 6.498, 13.14], [-0.746, 1.943, 13.394], [0.025, 9.168, 13.46], [-4.201, 8.568, 13.557], [-5.53, 7.473, 13.604], [-3.155, 11.021, 13.838], [-5.292, 5.803, 13.972], [-1.375, 3.285, 14.092], [0.464, 7.72, 14.111], [-4.512, 9.156, 15.096], [-2.31, 9.995, 15.124], [-0.366, 4.048, 15.114], [-4.051, 5.989, 15.125], [1.661, 7.911, 15.169], [-6.411, 5.483, 15.146], [-0.379, 0.736, 15.148], [-0.739, 7.257, 15.162], [-4.395, 2.684, 15.195], [-2.498, 3.113, 15.222], [1.476, 4.684, 15.238], [-2.365, 6.58, 15.431], [-2.811, 7.712, 16.605], [-2.019, 5.541, 16.669], [-3.388, 9.597, 16.743], [-4.746, 3.834, 16.751], [-3.97, 11.432, 16.762], [-5.928, 7.503, 16.78], [1.018, 5.779, 16.783], [-0.004, 9.465, 16.802], [-5.294, 5.678, 16.8], [0.496, 7.632, 16.823], [-1.435, 3.669, 16.859], [-0.888, 1.893, 16.856], [-4.19, 6.012, 18.377], [-0.314, 4.11, 18.385], [-2.269, 9.892, 18.33], [1.677, 7.947, 18.337], [-2.419, 6.659, 18.349], [1.51, 4.709, 18.346], [-4.401, 2.729, 18.355], [-0.426, 0.778, 18.332], [-0.638, 7.302, 18.35], [-4.499, 9.185, 18.336], [-2.597, 3.412, 18.385], [-6.463, 5.365, 18.353], [-1.939, 5.588, 19.949], [-5.919, 7.519, 19.925], [-0.07, 9.47, 19.954], [-3.922, 11.393, 19.882], [-1.459, 3.713, 19.928], [-5.324, 5.694, 19.952], [0.522, 7.633, 19.885], [-3.397, 9.554, 19.942], [-2.82, 7.733, 19.962], [1.165, 5.83, 19.88], [-4.838, 3.842, 19.918], [-0.876, 1.869, 19.888], [-4.217, 6.049, 21.552], [-0.286, 4.05, 21.455], [-2.223, 9.852, 21.545], [1.714, 7.862, 21.415], [-2.412, 6.61, 21.554], [1.518, 4.741, 21.474], [-4.398, 2.796, 21.525], [-0.46, 0.736, 21.442], [-0.546, 7.13, 21.487], [-4.517, 9.214, 21.535], [-2.626, 3.437, 21.462], [-6.51, 5.374, 21.459]]}}, {"contact_face": "(100)", "contact_strains_percent": [-2.3, -5.3], "area_angstrom2": 76.9, "formula": "Ge45O75Rh30Si51", "electron_barrier_eV": 0.84, "hole_barrier_eV": 0.19, "interface_energy_J_per_m2": -4.89, "rough_electron_barriers_at_the_semiconductors_upper_and_lower_faces_from_the_field_in_its_middle_eV": [1.05, 0.63], "k_mesh": [4, 4, 1], "largest_force_eV_per_angstrom": 0.092, "relaxation_settled": true, "thickest_mixed_layer_angstrom": 4.4, "contact_atoms": 105, "contact_atoms_over_3.6_angstrom_from_the_semiconductors": 48, "structure_from_the_learned_potential": {"lattice_angstrom": [[3.921, 7.841, 0.0], [-7.841, 3.921, 0.0], [2.177, -2.057, 40.457]], "species": ["Rh", "O", "O", "O", "O", "O", "O", "O", "O", "O", "O", "O", "O", "Rh", "Rh", "Rh", "Rh", "Rh", "Si", "O", "O", "O", "O", "O", "O", "O", "Si", "O", "Si", "Si", "O", "O", "Si", "Si", "O", "O", "Ge", "Ge", "Ge", "Ge", "Ge", "O", "Si", "Si", "Si", "Si", "Si", "Ge", "Ge", "Ge", "Ge", "Ge", "Si", "Si", "Si", "Si", "Si", "Ge", "Ge", "Ge", "Ge", "Ge", "Si", "Si", "Si", "Si", "Si", "Ge", "Ge", "Ge", "Ge", "Ge", "Si", "Si", "Si", "Si", "Si", "Ge", "Ge", "Ge", "Ge", "Ge", "Si", "Si", "Si", "Si", "Si", "Ge", "Ge", "Ge", "Ge", "Ge", "Si", "Si", "Si", "Si", "Si", "Ge", "Ge", "Ge", "Ge", "Ge", "Si", "Si", "Si", "Si", "Si", "Ge", "Ge", "Ge", "Ge", "Ge", "Si", "Si", "Si", "Si", "Si", "O", "O", "Ge", "Ge", "Ge", "Ge", "O", "Si", "Si", "Si", "Ge", "Si", "O", "O", "O", "O", "O", "O", "O", "O", "Si", "O", "O", "O", "Rh", "Rh", "Rh", "Rh", "Rh", "Rh", "O", "O", "O", "O", "O", "O", "O", "O", "O", "O", "O", "O", "Rh", "Rh", "Rh", "Rh", "Rh", "Rh", "O", "O", "O", "O", "O", "O", "O", "O", "O", "O", "O", "O", "Rh", "Rh", "Rh", "Rh", "Rh", "Rh", "O", "O", "O", "O", "O", "O", "O", "O", "O", "O", "O", "O", "Rh", "Rh", "Rh", "Rh", "Rh", "Rh"], "cartesian_positions_angstrom": [[-0.43, 8.178, -16.622], [1.623, 5.799, -16.186], [-3.577, 8.375, -16.185], [-0.252, 1.953, -16.119], [-5.52, 4.549, -16.016], [-2.88, 3.236, -16.093], [-1.254, 6.78, -15.556], [1.189, 8.416, -15.459], [-5.867, 7.041, -15.214], [-1.19, 9.65, -15.492], [-0.514, 4.463, -15.165], [-3.916, 11.067, -15.255], [-3.39, 5.807, -15.121], [-2.965, 9.463, -14.744], [2.061, 6.844, -14.655], [0.227, 2.833, -14.497], [-5.118, 5.455, -14.344], [-2.297, 4.366, -14.297], [-1.542, 6.469, -13.951], [-4.7, 9.153, -13.639], [0.038, 6.829, -13.459], [-7.01, 5.105, -13.349], [-2.487, 7.702, -13.306], [-4.052, 3.994, -13.236], [-1.287, 3.004, -13.142], [2.28, 7.883, -12.715], [-3.974, 8.146, -12.619], [-4.812, 6.764, -12.358], [-0.06, 0.433, -12.236], [0.711, 7.589, -12.164], [-0.138, 8.893, -11.831], [-3.201, 10.878, -11.734], [-0.835, 3.601, -11.69], [-3.766, 3.981, -11.64], [0.386, 4.648, -11.634], [-2.205, 4.355, -11.193], [-4.634, 5.896, -10.723], [-3.724, 9.494, -10.615], [0.309, 6.048, -10.419], [-0.315, 1.801, -10.332], [-4.05, 2.074, -10.325], [-3.121, 6.61, -10.019], [-1.838, 6.051, -9.153], [2.187, 5.864, -9.054], [-6.218, 5.942, -9.014], [-2.022, 9.71, -8.973], [-2.136, 1.879, -8.913], [-1.986, 3.989, -7.743], [-5.91, 3.929, -7.696], [1.957, 3.944, -7.629], [1.977, 7.774, -7.576], [-1.884, 7.814, -7.547], [0.04, 7.824, -6.186], [-3.922, 3.943, -6.295], [-3.907, 7.82, -6.247], [0.026, 0.003, -6.233], [-0.044, 3.945, -6.279], [-3.921, 1.96, -4.852], [-3.921, 5.881, -4.852], [-3.921, 9.802, -4.852], [0.0, 1.96, -4.852], [0.0, 5.881, -4.852], [1.96, 5.881, -3.465], [-1.96, 1.96, -3.465], [-1.96, 5.881, -3.465], [-1.96, 9.802, -3.465], [-5.881, 5.881, -3.465], [1.96, 7.841, -2.079], [-1.96, 3.921, -2.079], [-1.96, 7.841, -2.079], [-5.881, 3.921, -2.079], [1.96, 3.921, -2.079], [-3.921, 7.841, -0.693], [0.0, 0.0, -0.693], [0.0, 3.921, -0.693], [0.0, 7.841, -0.693], [-3.921, 3.921, -0.693], [-3.921, 9.802, 0.693], [0.0, 1.96, 0.693], [0.0, 5.881, 0.693], [-3.921, 1.96, 0.693], [-3.921, 5.881, 0.693], [-1.96, 5.881, 2.079], [-1.96, 9.802, 2.079], [-5.881, 5.881, 2.079], [1.96, 5.881, 2.079], [-1.96, 1.96, 2.079], [-1.96, 7.841, 3.465], [-5.881, 3.921, 3.465], [1.96, 3.921, 3.465], [1.96, 7.841, 3.465], [-1.96, 3.921, 3.465], [0.0, 3.921, 4.852], [0.0, 7.841, 4.852], [-3.921, 3.921, 4.852], [-3.921, 7.841, 4.852], [0.0, 0.0, 4.852], [-0.046, 5.883, 6.273], [-3.898, 1.969, 6.23], [-3.905, 5.86, 6.272], [-3.936, 9.806, 6.21], [0.021, 1.959, 6.238], [-1.969, 9.777, 7.564], [1.954, 5.926, 7.606], [-1.933, 2.038, 7.629], [-5.873, 5.79, 7.652], [-1.988, 5.866, 7.755], [-5.876, 7.829, 8.879], [1.977, 7.931, 8.971], [-1.978, 7.911, 9.027], [-5.913, 3.775, 9.05], [-1.975, 3.894, 9.191], [-3.989, 7.916, 10.357], [0.022, 8.09, 10.356], [0.138, 3.965, 10.39], [3.869, 7.801, 10.466], [-4.008, 3.435, 10.536], [-0.027, 9.661, 10.974], [-3.73, 6.505, 11.134], [0.686, 1.913, 11.63], [0.526, 6.029, 11.642], [-4.758, 9.802, 11.724], [-4.721, 5.288, 12.076], [-0.519, 3.84, 13.849], [0.2, 2.376, 13.891], [-0.086, 5.419, 13.9], [-4.748, 9.305, 14.083], [1.37, 8.711, 14.163], [-4.524, 6.192, 14.322], [-4.066, 7.8, 14.363], [1.474, 5.295, 14.523], [-0.785, 1.415, 14.759], [-6.18, 6.366, 14.744], [-5.802, 3.718, 14.731], [-1.101, 6.303, 14.713], [-3.394, 2.474, 14.841], [-4.259, 10.212, 15.35], [-4.939, 2.555, 15.401], [-3.777, 5.35, 15.465], [-1.677, 8.94, 15.455], [1.007, 7.765, 15.685], [-5.561, 4.894, 16.408], [-2.649, 3.63, 16.454], [-0.803, 7.367, 16.431], [-3.438, 8.673, 16.479], [1.821, 6.136, 16.496], [-0.275, 2.27, 16.615], [-4.748, 3.153, 17.005], [-7.307, 4.475, 17.105], [-5.247, 8.37, 17.14], [-2.039, 1.985, 17.163], [0.028, 5.792, 17.183], [-2.595, 7.105, 17.191], [-2.25, 4.599, 18.038], [-0.377, 8.417, 18.018], [-3.025, 9.676, 18.065], [-4.953, 5.848, 18.046], [0.32, 3.276, 18.077], [2.247, 7.108, 18.084], [1.397, 8.752, 18.786], [-0.513, 4.857, 18.85], [-1.243, 9.981, 18.809], [-3.132, 6.154, 18.814], [-3.804, 11.358, 18.768], [-5.736, 7.436, 18.828], [1.252, 5.088, 19.609], [-0.724, 1.206, 19.536], [-1.363, 6.422, 19.64], [-3.366, 2.518, 19.53], [-3.993, 7.712, 19.64], [-5.939, 3.796, 19.538], [0.903, 7.741, 20.374], [-1.048, 3.828, 20.424], [-1.702, 9.007, 20.445], [-3.668, 5.116, 20.382], [-4.288, 10.337, 20.376], [-6.265, 6.428, 20.423], [1.775, 6.168, 21.061], [-0.216, 2.207, 21.148], [-0.836, 7.453, 21.254], [-2.846, 3.521, 21.135], [-3.472, 8.766, 21.239], [-5.436, 4.816, 21.139], [0.167, 5.939, 22.275], [-1.989, 1.994, 21.922], [-2.636, 7.155, 22.005], [-4.605, 3.222, 21.944], [-5.28, 8.666, 22.229], [-7.176, 4.563, 21.913], [2.383, 7.389, 22.554], [0.236, 3.101, 22.822], [-0.319, 8.51, 22.798], [-2.369, 4.503, 22.73], [-2.933, 9.809, 22.78], [-4.947, 5.807, 22.749], [1.483, 8.889, 23.536], [-0.685, 4.61, 23.629], [-1.185, 10.054, 23.59], [-3.19, 6.061, 23.568], [-3.72, 11.46, 23.529], [-5.851, 7.254, 23.615]]}, "structure_relaxed_in_r2scan": {"lattice_angstrom": [[3.921, 7.841, 0.0], [-7.841, 3.921, 0.0], [2.186, -2.07, 40.443]], "species": ["Rh", "O", "O", "O", "O", "O", "O", "O", "O", "O", "O", "O", "O", "Rh", "Rh", "Rh", "Rh", "Rh", "Si", "O", "O", "O", "O", "O", "O", "O", "Si", "O", "Si", "Si", "O", "O", "Si", "Si", "O", "O", "Ge", "Ge", "Ge", "Ge", "Ge", "O", "Si", "Si", "Si", "Si", "Si", "Ge", "Ge", "Ge", "Ge", "Ge", "Si", "Si", "Si", "Si", "Si", "Ge", "Ge", "Ge", "Ge", "Ge", "Si", "Si", "Si", "Si", "Si", "Ge", "Ge", "Ge", "Ge", "Ge", "Si", "Si", "Si", "Si", "Si", "Ge", "Ge", "Ge", "Ge", "Ge", "Si", "Si", "Si", "Si", "Si", "Ge", "Ge", "Ge", "Ge", "Ge", "Si", "Si", "Si", "Si", "Si", "Ge", "Ge", "Ge", "Ge", "Ge", "Si", "Si", "Si", "Si", "Si", "Ge", "Ge", "Ge", "Ge", "Ge", "Si", "Si", "Si", "Si", "Si", "O", "O", "Ge", "Ge", "Ge", "Ge", "O", "Si", "Si", "Si", "Ge", "Si", "O", "O", "O", "O", "O", "O", "O", "O", "Si", "O", "O", "O", "Rh", "Rh", "Rh", "Rh", "Rh", "Rh", "O", "O", "O", "O", "O", "O", "O", "O", "O", "O", "O", "O", "Rh", "Rh", "Rh", "Rh", "Rh", "Rh", "O", "O", "O", "O", "O", "O", "O", "O", "O", "O", "O", "O", "Rh", "Rh", "Rh", "Rh", "Rh", "Rh", "O", "O", "O", "O", "O", "O", "O", "O", "O", "O", "O", "O", "Rh", "Rh", "Rh", "Rh", "Rh", "Rh"], "cartesian_positions_angstrom": [[-0.434, 8.153, -16.67], [1.58, 5.691, -16.096], [-3.64, 8.255, -16.044], [-0.392, 1.705, -15.863], [-5.616, 4.325, -15.82], [-2.9, 3.166, -15.993], [-1.264, 6.783, -15.521], [1.178, 8.362, -15.491], [-5.907, 6.961, -15.331], [-1.2, 9.587, -15.514], [-0.539, 4.436, -15.205], [-3.938, 11.0, -15.306], [-3.424, 5.739, -15.194], [-2.966, 9.447, -14.734], [2.058, 6.83, -14.662], [0.232, 2.851, -14.498], [-5.128, 5.46, -14.363], [-2.305, 4.372, -14.314], [-1.517, 6.47, -13.909], [-4.694, 9.139, -13.599], [0.066, 6.838, -13.444], [-7.014, 5.086, -13.307], [-2.487, 7.701, -13.278], [-4.059, 3.99, -13.221], [-1.278, 3.014, -13.125], [2.297, 7.858, -12.686], [-3.967, 8.138, -12.576], [-4.811, 6.768, -12.326], [-0.047, 0.415, -12.192], [0.728, 7.602, -12.149], [-0.092, 8.927, -11.839], [-3.203, 10.849, -11.687], [-0.828, 3.621, -11.679], [-3.761, 3.984, -11.633], [0.379, 4.682, -11.609], [-2.204, 4.373, -11.194], [-4.651, 5.874, -10.701], [-3.743, 9.477, -10.568], [0.276, 6.073, -10.393], [-0.308, 1.817, -10.318], [-4.043, 2.083, -10.314], [-3.148, 6.605, -9.98], [-1.852, 6.037, -9.142], [2.163, 5.865, -9.039], [-6.226, 5.952, -8.983], [-2.012, 9.69, -8.962], [-2.133, 1.868, -8.91], [-1.988, 3.986, -7.736], [-5.91, 3.918, -7.689], [1.966, 3.951, -7.61], [1.98, 7.777, -7.566], [-1.885, 7.801, -7.535], [0.042, 7.822, -6.179], [-3.924, 3.941, -6.286], [-3.902, 7.817, -6.232], [0.024, 0.002, -6.226], [-0.035, 3.948, -6.269], [-3.921, 1.96, -4.852], [-3.921, 5.881, -4.852], [-3.921, 9.802, -4.852], [0.0, 1.96, -4.852], [0.0, 5.881, -4.852], [1.96, 5.881, -3.465], [-1.96, 1.96, -3.465], [-1.96, 5.881, -3.465], [-1.96, 9.802, -3.465], [-5.881, 5.881, -3.465], [1.96, 7.841, -2.079], [-1.96, 3.921, -2.079], [-1.96, 7.841, -2.079], [-5.881, 3.921, -2.079], [1.96, 3.921, -2.079], [-3.921, 7.841, -0.693], [0.0, 0.0, -0.693], [0.0, 3.921, -0.693], [0.0, 7.841, -0.693], [-3.921, 3.921, -0.693], [-3.921, 9.802, 0.693], [0.0, 1.96, 0.693], [0.0, 5.881, 0.693], [-3.921, 1.96, 0.693], [-3.921, 5.881, 0.693], [-1.96, 5.881, 2.079], [-1.96, 9.802, 2.079], [-5.881, 5.881, 2.079], [1.96, 5.881, 2.079], [-1.96, 1.96, 2.079], [-1.96, 7.841, 3.465], [-5.881, 3.921, 3.465], [1.96, 3.921, 3.465], [1.96, 7.841, 3.465], [-1.96, 3.921, 3.465], [0.0, 3.921, 4.852], [0.0, 7.841, 4.852], [-3.921, 3.921, 4.852], [-3.921, 7.841, 4.852], [0.0, 0.0, 4.852], [-0.042, 5.883, 6.27], [-3.899, 1.969, 6.218], [-3.904, 5.862, 6.264], [-3.937, 9.808, 6.201], [0.017, 1.959, 6.233], [-1.966, 9.778, 7.539], [1.958, 5.92, 7.59], [-1.938, 2.033, 7.61], [-5.874, 5.802, 7.632], [-1.988, 5.871, 7.74], [-5.864, 7.832, 8.864], [1.966, 7.926, 8.954], [-1.982, 7.921, 9.018], [-5.919, 3.782, 9.022], [-1.973, 3.895, 9.173], [-3.987, 7.912, 10.343], [0.018, 8.111, 10.327], [0.143, 3.975, 10.358], [3.861, 7.802, 10.432], [-4.013, 3.431, 10.488], [-0.035, 9.672, 10.968], [-3.693, 6.514, 11.127], [0.696, 1.911, 11.583], [0.523, 6.056, 11.61], [-4.762, 9.801, 11.703], [-4.699, 5.296, 12.031], [-0.508, 3.835, 13.756], [0.196, 2.366, 13.82], [-0.073, 5.411, 13.848], [-4.761, 9.284, 14.042], [1.37, 8.694, 14.132], [-4.545, 6.171, 14.284], [-4.086, 7.777, 14.335], [1.471, 5.267, 14.51], [-0.794, 1.41, 14.697], [-6.206, 6.358, 14.702], [-5.808, 3.709, 14.723], [-1.086, 6.275, 14.693], [-3.391, 2.454, 14.802], [-4.255, 10.184, 15.304], [-4.938, 2.536, 15.367], [-3.786, 5.344, 15.435], [-1.671, 8.918, 15.414], [1.018, 7.761, 15.664], [-5.546, 4.861, 16.419], [-2.621, 3.614, 16.423], [-0.795, 7.348, 16.404], [-3.436, 8.639, 16.435], [1.826, 6.113, 16.472], [-0.288, 2.261, 16.568], [-4.741, 3.135, 16.973], [-7.276, 4.467, 17.133], [-5.242, 8.349, 17.122], [-2.021, 1.999, 17.204], [0.047, 5.798, 17.189], [-2.563, 7.117, 17.222], [-2.212, 4.624, 17.968], [-0.36, 8.446, 17.947], [-3.013, 9.666, 18.01], [-4.919, 5.856, 17.996], [0.342, 3.29, 18.008], [2.273, 7.133, 18.013], [1.395, 8.728, 18.772], [-0.501, 4.836, 18.825], [-1.242, 9.963, 18.778], [-3.124, 6.127, 18.804], [-3.806, 11.33, 18.748], [-5.731, 7.408, 18.8], [1.236, 5.011, 19.625], [-0.734, 1.149, 19.551], [-1.378, 6.357, 19.674], [-3.384, 2.457, 19.556], [-4.005, 7.651, 19.66], [-5.964, 3.716, 19.563], [0.886, 7.684, 20.308], [-1.067, 3.74, 20.337], [-1.693, 8.985, 20.405], [-3.69, 5.038, 20.305], [-4.3, 10.272, 20.306], [-6.293, 6.344, 20.338], [1.778, 6.138, 21.038], [-0.212, 2.185, 21.13], [-0.826, 7.438, 21.233], [-2.835, 3.495, 21.114], [-3.466, 8.751, 21.215], [-5.435, 4.788, 21.116], [0.174, 5.938, 22.291], [-1.953, 2.03, 21.979], [-2.591, 7.223, 22.075], [-4.549, 3.285, 22.016], [-5.259, 8.662, 22.246], [-7.139, 4.608, 21.976], [2.41, 7.39, 22.51], [0.26, 3.132, 22.762], [-0.277, 8.544, 22.722], [-2.285, 4.584, 22.609], [-2.895, 9.851, 22.695], [-4.916, 5.852, 22.668], [1.496, 8.849, 23.539], [-0.663, 4.593, 23.62], [-1.185, 10.012, 23.572], [-3.175, 6.048, 23.517], [-3.72, 11.433, 23.525], [-5.85, 7.242, 23.591]]}}], "notes_on_the_results": {"notes": ["the chemical potentials given are in the middle of the range that the two crystals allow; the search could add or remove atoms at those, as if from a reservoir, and the interface energy includes what that gained; had the two crystals been their only source, with pure elements left over, the same cells would give about −4.1 J/m², or less if those elements reacted in turn", "at hole barriers under 0.13 eV the Fermi level is inside r²SCAN's own valence band, whose holes may hold the barrier up", "in all of its cells the two crystals have mixed, so the interface isn't abrupt: the barrier there is that of the mixed layer found, and not of the contact's own crystal and face, and the interface energy includes the heat of that reaction, as far as this thin cell and short search let it go"]}, "run_times": ["structure search with the learned potential PET-MAD, 4 runs (197 to 229 atoms): 969 to 1,124 s each on 16 vCPUs (AMD EPYC).", "r²SCAN relaxation in our DFT code, 2 runs (197 to 201 atoms): 536 to 1,087 s each on 16 vCPUs (AMD EPYC).", "r²SCAN single point in our DFT code (197 atoms): 1,144 s on 16 vCPUs (AMD EPYC).", "r²SCAN single point in our DFT code (201 atoms): 295 s on 16 vCPUs (AMD EPYC)."]}